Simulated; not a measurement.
{"formula": "AgInS2", "space_group": "I-42d", "property": "relaxed structure and ground state", "method": {"name": "PBE", "program": "VASP 6.6.1", "in_general": "The crystal is relaxed with density functional theory in VASP, a plane-wave PAW code, using PBE, a GGA functional, with spin. DFT starts from a learned potential's guess (PET-MAD or PET-OMat) where that lies near the starting structure, and from the starting structure too where the guess goes far. A few collinear magnetic orders are tried wherever a moment survives, and the relaxation keeps the starting symmetry unless such an order lowers it. All this is at 0 K, for perfectly ordered crystals, without zero-point energy, spin–orbit coupling, a Hubbard U or long-range dispersion forces. VASP gives the energies, forces and stresses, and our own optimiser moves the atoms and the cell, with the stress corrected for the finite cutoff."}, "structure": {"cell": {"a": 5.926, "c": 11.506}, "sites": [["Ag", "4a", 0, 0, 0], ["In", "4b", 0, 0, 0.5], ["S", "8d", 0.2599, 0.25, 0.125]], "relaxed_in": "PBE", "starting_structure": "a measured one from the Crystallography Open Database", "before_relaxation": {"space_group": "I-42d", "cell": {"a": 5.876, "c": 11.198}, "sites": [["Ag", "4a", 0, 0, 0], ["In", "4b", 0, 0, 0.5], ["S", "8d", 0.2639, 0.25, 0.125]]}}, "values": {"volume_Å3_per_atom": 25.25, "density_g_per_cm3": 4.72, "formation_energy_eV_per_atom": -0.437, "band_gap_eV": 0.34, "least_direct_gap_eV": 0.34, "magnetic_order": "none"}, "measured": ["Measured at an unlisted temperature: a = 5.876 Å and c = 11.198 Å (Vaipolin et al., Crystal Research and Technology, 1988; COD 1509402). The relaxed volume is 4.5% larger. In the measured cell, the relaxed fractional coordinates put every atom within 0.03 Å of its measured place."], "notes_on_the_results": {"notes": ["Relaxed AgInS₂: space group I-42d, 8 atoms in the primitive cell, 25.25 Å³ per atom, 4.72 g/cm³", "Neighbours: Ag has 4 S at 2.58 Å [AgS₄ tetrahedron]. In has 4 S at 2.51 Å [InS₄ tetrahedron]. S has 2 In at 2.51 Å and 2 Ag at 2.58 Å.", "Formation energy: −0.437 eV per atom, from fcc Ag (space group Fm-3m), tetragonal In (space group I4/mmm) and orthorhombic S₈ (space group Fddd).", "Magnetism: no moments survive from a start with parallel spins.", "Band gap (PBE): 0.34 eV, direct, at Γ."]}, "run_times": {"this_calculation": ["VASP, PBE single point, 3 runs (8 atoms): from 26 s (3×3×3 k-mesh, spin-polarised, light settings) to 43 s (5×5×5 k-mesh) on 16 vCPUs, summing to 1.8 min.", "The learned potential PET-OMat, finite-difference Hessian to precondition DFT's relaxation (8 atoms): 9 s on 4 vCPUs (Intel Xeon).", "VASP, PBE relaxation (8 atoms, 75 k-points, 2 steps): 38 s on 16 vCPUs (AMD EPYC).", "VASP, PBE single point with band energies (8 atoms, 5×5×5 k-mesh, bands at 76 k-points): 2.2 min on 16 vCPUs (Intel Xeon).", "Together these used 74 vCPU-minutes."]}}